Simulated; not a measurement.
{"formula": "Li3AgH4", "space_group": "Pmn2_1", "property": "relaxed structure and formation energy", "method": {"name": "r²SCAN", "program": "dft", "known_error": "On compounds other than oxides and halides in our tests, it missed measured formation enthalpies by 0.06 eV per atom and volumes by 1.6% on average. Its competing phases and elements may have used any of our builds. Put on one zero, their energies agreed within 0.13 meV per atom in nine of ten, but about one magnetic run in fifty ended in another state."}, "notes": ["A learned potential took the relaxation's first steps, and DFT finished it. No distortion of lower symmetry was looked for, except any that an order of spins or orbitals brings, so the crystal may be unstable against one.", "The hull is built from a list of measured and predicted phases of these elements, in the same method. Most of those were relaxed by a learned potential and then loosely by DFT, which in a few left the potential's cell as it was.", "In our tests the cohesive energies of 22 transition metals missed by 0.4 eV per atom on average, and a compound carries its elements' errors in proportion.", "The formation energy leaves out zero-point energy, which matters with so much hydrogen.", "A label such as Li1 counts that element's sites, in the structure's order.", "The formation energy is relative to bcc Li, fcc Ag and H₂ molecules.", "Our list of phases has no other structure of this formula, so none was compared.", "The gap in r²SCAN is typically 20 to 30% too narrow, by our tests."], "structure": {"cell": {"a": 6.191, "b": 5.372, "c": 4.881}, "sites": [["Li", "2a", 0, 0.1458, 0], ["Li", "4b", 0.2488, 0.3275, 0.4997], ["Ag", "2a", 0, 0.8217, 0.5027], ["H", "2a", 0, 0.1526, 0.6057], ["H", "2a", 0, 0.8201, 0.1243], ["H", "4b", 0.2494, 0.3332, 0.1069]], "relaxed_in": "r²SCAN", "before_relaxation": {"source": "a calculated one from the Alexandria database", "space_group": "Pmn2_1", "cell": {"a": 6.175, "b": 5.345, "c": 4.868}, "sites": [["Li", "2a", 0, 0.1489, 0], ["Li", "4b", 0.2486, 0.327, 0.4993], ["Ag", "2a", 0, 0.8213, 0.5037], ["H", "2a", 0, 0.1555, 0.608], ["H", "2a", 0, 0.8215, 0.123], ["H", "4b", 0.2472, 0.3352, 0.1086]]}}, "values": {"formation_energy_eV_per_atom": -0.304, "energy_above_hull_meV_per_atom": 48, "cohesive_energy_eV_per_atom": 2.42, "band_gap_eV": 3.03, "gap_is_direct": false, "least_direct_gap_eV": 3.16, "density_g_per_cm3": 2.72, "volume_Å3_per_atom": 10.15, "magnetic_order": "none", "dimensions_of_bonding": 3, "is_polar": true, "nearest_neighbours_Å": {"Ag–H": 1.83, "Li–H": 1.85}, "neighbours": {"Li1": "4 H (1 at 1.85, 2 at 1.92 and 1 at 1.93 Å) [LiH₄ tetrahedron, angles 105 to 114°]", "Li2": "4 H at 1.85 to 1.92 Å [LiH₄ tetrahedron, angles 105 to 114°]", "Ag": "4 H (2 at 1.83 and 2 at 1.85 Å) [AgH₄ tetrahedron, angles 106 to 116°]", "H1": "1 Ag at 1.85 Å and 3 Li (2 at 1.88 and 1 at 1.93 Å)", "H2": "1 Ag at 1.85 Å and 3 Li at 1.85 Å", "H3": "1 Ag at 1.83 Å and 3 Li (1 at 1.90 and 2 at 1.92 Å)"}, "shortest_distances_of_other_pairs_Å": {"Li–Li": 2.98, "Li–Ag": 2.99}, "lowest_mixture_of_other_formulas": [{"formula": "LiH", "space_group": "Fm-3m", "share_of_atoms": 0.75, "formation_energy_eV_per_atom": -0.468, "structure_is_from": "the Materials Project"}, {"formula": "Ag", "share_of_atoms": 0.125}, {"formula": "H2", "share_of_atoms": 0.125}], "energy_above_that_mixture_meV_per_atom": 48}, "notes_on_the_results": {"notes": ["Through its 4 H, each Li shares corners with 8 Li (Li–H–Li 105 to 116°) and 4 Ag. Through its 4 H, Ag shares corners with 12 Li.", "No moments survive from a start with parallel spins.", "The band gap is indirect, from Γ to a point near k = (0.33, 0, 0). The least direct gap lies at Γ. Here k is in the reciprocal axes of the conventional cell."]}, "run_times": {"relaxation_and_ground_state": ["The learned potential PET-MAD, first guess at the structure, which DFT may not use (16 atoms): 14 s on 4 vCPUs (AMD EPYC).", "r²SCAN single point, 2 runs (16 atoms): 15 s (72 k-points, spin-polarised) and 24 s (240 k-points) on 4 vCPUs (Intel Xeon).", "r²SCAN relaxation (16 atoms, 72 k-points, 6 steps): 20 s on 4 vCPUs (Intel Xeon).", "r²SCAN single point with band energies (16 atoms, 72 k-points, bands at 90 k-points): 10 s on 16 vCPUs (Intel Xeon).", "r²SCAN single point with band energies, 2 runs (16 atoms, 72 k-points): 14 s (bands at 11 k-points) and 14 s (bands at 7 k-points) on 4 vCPUs (Intel Xeon).", "Together these used 9.4 vCPU-minutes."]}}